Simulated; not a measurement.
{"formula": "LaIrGa", "space_group": "P6_3/mmc", "property": "plasma frequency and Fermi velocity", "method": {"name": "r²SCAN", "program": "The DFT code and BoltzTraP2 26.3.1", "known_error": "In our tests on 28 metals, its plasma frequencies missed the measured ones by 13% in the median and were mostly too high, most of all in the magnets Fe and FeSn, at 1.7 and 2.6 times the measured."}, "notes": ["BoltzTraP2 interpolated the bands from 2028 irreducible k-points. The sums over the Fermi surface are at 300 K, without spin–orbit coupling. The plasma frequency is Drude's, unscreened. All electrons are taken to have one mean free path λ, which isn't calculated. Correlations that make electrons heavier are left out."], "caution": "The crystal's structure or ground state is in some doubt; see the notes after the results.", "values": {"plasma_frequency_eV": 4.57, "rms_fermi_velocity_1e5_m_per_s": 5.19, "resistivity_times_mean_free_path_1e-16_ohm_m2": 13.3, "lowest_plasma_frequency_eV": 4.51, "highest_plasma_frequency_eV": 4.69, "resistivity_times_mean_free_path_along_best_axis_1e-16_ohm_m2": 11.9, "resistivity_times_mean_free_path_along_worst_axis_1e-16_ohm_m2": 14.0}, "structure": {"cell": {"a": 4.338, "c": 8.228}, "sites": [["La", "2a", 0, 0, 0], ["Ir", "2c", "1/3", "2/3", 0.25], ["Ga", "2d", "1/3", "2/3", 0.75]], "relaxed_in": "r²SCAN", "starting_structure": "a calculated one from the Alexandria database"}, "ground_state": {"method": "r²SCAN", "program": "dft", "energy_above_hull_meV_per_atom": 25, "magnetic_order": "none"}, "notes_on_the_results": {"notes": ["The plasma frequency is 4.51 eV in the ab plane and 4.69 along c, with a root mean square of 4.57. On their own k-mesh, these sums have 0.66 states per eV and atom at the Fermi level.", "The resistivity times λ is 14.0 × 10⁻¹⁶ Ω m² in the ab plane and 11.9 along c, with a harmonic mean of 13.3.", "The remaining notes are on the crystal's structure and ground state.", "The crystal lies 25 meV per atom above another structure of this formula, one built by analogy with a form of CeIrGa, in space group Pnma."]}, "run_times": {"this_property": ["r²SCAN single point with band energies, 2 runs (6 atoms, 405 k-points): 13 s (bands at 64 k-points) and 19 s (bands at 135 k-points) on 4 vCPUs (Intel Xeon).", "r²SCAN single point with band energies, 7 runs (6 atoms, 405 k-points): from 9 s (bands at 288 k-points) to 56 s (bands at 2,028 k-points) on 16 vCPUs (Intel Xeon), summing to 2.2 min.", "BoltzTraP2, band interpolation and Boltzmann transport, 5 runs (6 atoms, 6 bands): from 6 s (64 irreducible k-points) to 41 s (2,028 irreducible k-points) on 4 vCPUs (AMD EPYC), summing to 73 s.", "Together these used 42 vCPU-minutes."]}}